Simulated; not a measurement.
{"formula": "Cu2Ag7", "space_group": "I4/mmm", "property": "plasma frequency and Fermi velocity", "method": {"name": "r²SCAN", "program": "The DFT code and BoltzTraP2 26.3.1", "known_error": "In our tests on 28 metals, its plasma frequencies missed the measured ones by 13% in the median and were mostly too high, most of all in the magnets Fe and FeSn, at 1.7 and 2.6 times the measured."}, "notes": ["BoltzTraP2 interpolated the bands from 2467 irreducible k-points. The sums over the Fermi surface are at 300 K, without spin–orbit coupling. The plasma frequency is Drude's, unscreened. All electrons are taken to have one mean free path λ, which isn't calculated. Correlations that make electrons heavier are left out.", "The remaining notes are on the crystal's structure and ground state.", "Another structure of this formula, one from OQMD in space group I4/mmm too but with its atoms arranged differently, lies 21 meV per atom below the crystal."], "values": {"plasma_frequency_eV": 8.46, "rms_fermi_velocity_1e5_m_per_s": 12.9, "resistivity_times_mean_free_path_1e-16_ohm_m2": 9.1, "lowest_plasma_frequency_eV": 8.41, "highest_plasma_frequency_eV": 8.49, "resistivity_times_mean_free_path_along_best_axis_1e-16_ohm_m2": 8.77, "resistivity_times_mean_free_path_along_worst_axis_1e-16_ohm_m2": 9.84}, "structure": {"cell": {"a": 2.888, "c": 34.489}, "sites": [["Cu", "4e", 0, 0, 0.1101], ["Ag", "2a", 0, 0, 0], ["Ag", "4e", 0, 0, 0.2202], ["Ag", "4e", 0, 0, 0.3397], ["Ag", "4e", 0, 0, 0.4401]], "relaxed_in": "r²SCAN", "starting_structure": "a calculated one from the Open Quantum Materials Database"}, "ground_state": {"method": "r²SCAN", "program": "dft", "energy_above_hull_meV_per_atom": 57, "magnetic_order": "none"}, "notes_on_the_results": {"notes": ["The plasma frequency is 8.49 eV in the ab plane and 8.41 along c, with a root mean square of 8.46. On their own k-mesh, these sums have 0.26 states per eV and atom at the Fermi level.", "The resistivity times λ is 8.77 × 10⁻¹⁶ Ω m² in the ab plane and 9.84 along c, with a harmonic mean of 9.10."]}, "run_times": {"this_property": ["r²SCAN single point with band energies (9 atoms, 400 k-points, bands at 65 k-points): 22 s on 4 vCPUs (Intel Xeon).", "r²SCAN single point with band energies, 11 runs (9 atoms, 400 k-points): from 11 s (bands at 165 k-points) to 23 s (bands at 822 k-points) on 16 vCPUs (AMD EPYC), summing to 3.2 min.", "BoltzTraP2, band interpolation and Boltzmann transport, 5 runs (9 atoms, 9 bands): from 16 s (65 irreducible k-points) to 54 s (2,467 irreducible k-points) on 4 vCPUs, summing to 2.2 min.", "Together these used 62 vCPU-minutes."]}}